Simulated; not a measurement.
{"formula": "Gd(SO4)F", "space_group": "Pnma", "property": "magnetic ground state among collinear orders", "method": {"name": "r²SCAN", "program": "dft", "known_error": "On compounds whose moments are Gd's in our tests, it told rightly whether a magnet has a net moment or is an antiferromagnet in 74 of 88, and gave a net moment to 14 of the 68 antiferromagnets. Its competing phases and elements may have used one too. Put on one zero, their energies agreed within 0.13 meV per atom in nine of ten, but about one magnetic run in fifty ended in another state."}, "notes": ["The moments are spins alone, and a site's is that within a sphere whose radius is about 0.4 of its atom's shortest bond.", "The gap in r²SCAN is typically 20 to 30% too narrow, by our tests."], "caution": "Some of these results are doubtful; see the notes after them.", "values": {"magnetic_order": "antiferromagnetic", "kind_of_order_is_decided_in_this_method": false, "net_moment_μB_per_formula_unit": 0.0, "site_moments_μB": {"Gd": [6.85, -6.85]}, "list_of_orders": [{"order": "spins opposed in half of the Gd–Gd pairs at 4.11 Å, all at 4.42 Å and none at 6.44 Å", "energy_meV_per_magnetic_atom": -0.4}, {"order": "spins opposed in half of the Gd–Gd pairs at 4.11 Å, all at 4.42 Å and all at 6.44 Å", "energy_meV_per_magnetic_atom": -0.4}, {"order": "the ground state's order (spins opposed in all of the Gd–Gd pairs at 4.11 Å, all at 4.42 Å and none at 6.44 Å)", "energy_meV_per_magnetic_atom": -0.4}, {"order": "spins opposed in none of the Gd–Gd pairs at 4.11 Å, all at 4.42 Å and none at 6.44 Å", "energy_meV_per_magnetic_atom": -0.3}, {"order": "parallel spins", "energy_meV_per_magnetic_atom": 0}]}, "structure": {"cell": {"a": 8.449, "b": 7.039, "c": 6.443}, "sites": [["Gd", "4c", 0.0532, 0.25, 0.1496], ["S", "4c", 0.4076, 0.25, 0.8127], ["O", "4c", 0.0177, 0.25, 0.5133], ["O", "4c", 0.243, 0.25, 0.8786], ["O", "8d", 0.0606, 0.5835, 0.1739], ["F", "4c", 0.2927, 0.25, 0.2986]], "relaxed_in": "r²SCAN", "starting_structure": "a calculated one from the Materials Project"}, "ground_state": {"method": "r²SCAN", "program": "dft", "energy_above_hull_meV_per_atom": 0}, "notes_on_the_results": {"notes": ["By their coarse meshes of k-points, the list's energies can be several meV off.", "The lowest orders that were compared lie within 1 meV per magnetic atom of each other, so in this method the crystal would order only below about 10 K, if at all, unless other pairs of spins couple more strongly.", "The magnetic order is undecided, since the lowest states are too close to rank with confidence. One of them has a net moment of 3.5 μB per formula unit, and the values are for another. Spins are opposed in all of the Gd–Gd pairs at 4.11 Å and in all at 4.42 Å. The spins form alternating (110) layers, 2.7 Å apart. The pairs that F bridges at over 140° are Gd–F–Gd at 4.42 Å (163°), all opposed.", "This is the lowest state found from 13 collinear starts. The list's distances and energies, per Gd, are from rougher runs with fewer k-points, on the structure relaxed from parallel spins. With the full k-points, and relaxed only where that promised a gain, this state lies 0.4 meV per Gd below parallel spins. Relaxing this order promised next to no gain, so its structure is the one to which the parallel start relaxed. The gap depends on the order: in r²SCAN and on the same k-points, another state, with a net moment of 3.5 μB per formula unit, has a gap that is 0.07 eV narrower. The list leaves out further states, from −0.2 up."]}}